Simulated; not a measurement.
{"formula": "Na2Cr(CO3)(PO4)", "space_group": "P2_1/m", "property": "Bader charges", "method": {"name": "r²SCAN+U (U = 1 eV on Cr), with Bader's analysis of the density", "program": "our DFT code", "known_error": "In our tests on over 100 crystals, our DFT code's and VASP's mean charges of an element differed by 0.01 e in the median, and by about 0.3 e at most, in perchlorates, where our DFT code's match a calculation with all the electrons."}, "notes": ["Sites are numbered by element in the order of the structure's list, and are given only where an element's atoms differ by 0.05 e or more.", "A Bader charge is not an oxidation state: in a salt it's usually smaller, and in an alloy it also counts how the atoms share the space.", "Our own script averages the atoms' charges, and gives any maximum of the density on a bond between two like atoms of a non-metal or metalloid to those atoms.", "The remaining notes are on the crystal's structure and ground state.", "In our tests on oxides, the gap in r²SCAN with a U missed measured ones by 0.5 eV on average, and was about as often too wide as too narrow.", "r²SCAN+U can choose the wrong magnetic order, or give one to a crystal that really has none."], "structure": {"cell": {"a": 5.14, "b": 6.442, "c": 8.869, "beta": 91.45}, "sites": [["Na", "4f", 0.2376, 0.01, 0.2663], ["Cr", "2e", 0.2128, 0.25, 0.8501], ["C", "2e", 0.2809, 0.25, 0.5818], ["P", "2e", 0.7146, 0.25, 0.0757], ["O", "2e", 0.0525, 0.25, 0.6428], ["O", "2e", 0.3176, 0.25, 0.4445], ["O", "2e", 0.4146, 0.25, 0.0481], ["O", "2e", 0.4695, 0.25, 0.6846], ["O", "2e", 0.8488, 0.25, 0.9224], ["O", "4f", 0.2036, 0.558, 0.8325]], "relaxed_in": "r²SCAN+U (U = 1 eV on Cr)", "starting_structure": "a calculated one from the Materials Project"}, "values": {"mean_charges_e": {"Na": 0.9, "Cr": 1.92, "C": 2.37, "P": 3.88, "O": -1.43}, "charges_of_unlike_sites_e": {"O1": -1.25, "O2": -1.34, "O3": -1.54, "O4": -1.26, "O5": -1.54, "O6": -1.53}, "mean_basin_volumes_Å3": {"Na": 8.4, "Cr": 8.1, "C": 3.4, "P": 2.8, "O": 15.9}}, "ground_state": {"method": "r²SCAN+U", "program": "our DFT code", "energy_above_hull_meV_per_atom": 4, "magnetic_order": "antiferromagnetic"}, "notes_on_the_results": {"notes": ["The basins leave out 3% of the cell, where the density is under 0.001 electrons per bohr³."]}, "run_times": {"this_property": ["Our DFT code, r²SCAN+U single point with Bader charges (48 atoms, 72 k-points, spin-polarised): 96 s on 16 vCPUs (AMD EPYC)."]}}